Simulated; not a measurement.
{"formula": "TbH2Br", "space_group": "R-3m", "property": "electric field gradients and quadrupole couplings", "method": {"name": "r²SCAN+rVV10", "program": "our DFT code", "known_error": "In our tests on 74 crystals, 83 quadrupole couplings of various elements lay typically 10% from the measured ones, and within 25% four times in five, though small ones can be far off."}, "notes": ["The gradients are for atoms at rest. Vzz is the tensor's principal value of largest size. A coupling is the size of eQVzz/h, for the isotope's tabulated quadrupole moment Q (Stone, IAEA, INDC(NDS)-0833, 2021). A site's number counts its element's sites in the structure's order.", "Our tests had no ²H.", "Any hyperfine field from the 4f moments of Tb is left out.", "The remaining notes are on the crystal's structure and ground state.", "Tb is calculated as trivalent, with its 4f electrons held in the core, so their moment and levels are left out. Its PAW file is pslibrary's, regenerated with an added f projector that was set by agreement with VASP.", "The gap in r²SCAN+rVV10 is typically 20 to 30% too narrow, by our tests."], "structure": {"cell": {"a": 3.755, "c": 30.834}, "sites": [["Tb", "6c", 0, 0, 0.1146], ["H", "6c", 0, 0, 0.1867], ["H", "6c", 0, 0, 0.4544], ["Br", "6c", 0, 0, 0.2816]], "relaxed_in": "r²SCAN+rVV10", "starting_structure": "a calculated one from the Materials Project"}, "values": {"sites": {"Tb": {"Vzz_1e21_V_per_m2": null}, "H1": {"Vzz_1e21_V_per_m2": 0.21, "asymmetry": 0.0, "isotope": "2H", "quadrupole_coupling_size_MHz": 0.015, "highest_NQR_line_MHz": 0.011}, "H2": {"Vzz_1e21_V_per_m2": -0.53, "asymmetry": 0.0, "isotope": "2H", "quadrupole_coupling_size_MHz": 0.036, "highest_NQR_line_MHz": 0.027}, "Br": {"Vzz_1e21_V_per_m2": 3.67, "asymmetry": 0.0, "Vzz_axis": "along c (towards a neighbouring H)", "isotope": "79Br", "quadrupole_coupling_size_MHz": 27.4, "highest_NQR_line_MHz": 13.7}}}, "ground_state": {"method": "r²SCAN+rVV10", "program": "our DFT code", "energy_above_hull_meV_per_atom": 0, "magnetic_order_without_4f_moments": "none"}, "notes_on_the_results": {"notes": ["In 10²¹ V/m², Vzz comes out as +5.9 (asymmetry 0.00) at Tb. That isn't given as a value, since the 4f electrons are frozen as a round shell, which leaves out their own gradient.", "By Löwdin's projections, Br's p orbital along the axis of Vzz holds 1.76 electrons, and the two across it 1.77 each on average. These counts move charge from anions to cations, so they compare only between sites with like neighbours, and to about 0.03 electron. In our tests an imbalance of under 0.2 electron followed the gradient poorly."]}, "run_times": {"this_property": ["Our DFT code, r²SCAN+rVV10 single point with electric field gradients (8 atoms, 432 k-points): 7 s on 4 vCPUs (AMD EPYC).", "Our DFT code, r²SCAN+rVV10 single point (8 atoms, 432 k-points): 7 s on 4 vCPUs (AMD EPYC).", "Together these used 56 vCPU-seconds."]}}